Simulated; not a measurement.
{"formula": "MgSn2O2(PO4)2", "space_group": "Fdd2", "property": "Mössbauer parameters", "of": {"nucleus": "119Sn"}, "method": {"name": "r²SCAN", "program": "dft", "known_error": "In our tests its isomer shifts missed 27 measured ones by 0.12 mm/s on average, and its splittings were typically a quarter off, and too large for tin(II)."}, "notes": ["The parameters are for atoms at rest. Velocities are for the γ ray of 23.87 keV. The splitting has the sign of eQVzz, for the excited level's tabulated quadrupole moment Q of −132 mb (Stone, IAEA, INDC(NDS)-0833, 2021).", "The isomer shift is against CaSnO₃ or SnO₂, from the density at the nucleus by a straight line that is fitted to the measured shifts of 27 sites. How well it ranks similar crystals hasn't been tested.", "Spin–orbit coupling is left out, which can move the gradients at and beside Sn. In our tests it moved some heavy elements' by next to nothing, and Bi's in Bi₂Se₃ by over half.", "The remaining notes are on the crystal's structure and ground state.", "The gap in r²SCAN is typically 20 to 30% too narrow, by our tests."], "values": {"sites": {"Sn": {"isomer_shift_mm_per_s": 0.04, "quadrupole_splitting_mm_per_s": 1.64, "Vzz_1e21_V_per_m2": -19.7, "asymmetry": 0.19, "Vzz_axis": "towards a neighbouring O"}}}, "structure": {"cell": {"a": 12.255, "b": 16.591, "c": 7.275}, "sites": [["Mg", "8a", 0, 0, 0], ["Sn", "16b", 0.1093, 0.1111, 0.3636], ["P", "16b", -0.0001, 0.2936, 0.2292], ["O", "16b", 0.0032, 0.1537, 0.5567], ["O", "16b", 0.013, 0.422, 0.7088], ["O", "16b", 0.0212, 0.348, 0.3959], ["O", "16b", 0.0955, 0.2321, 0.2148], ["O", "16b", 0.1062, 0.2559, 0.7471]], "relaxed_in": "r²SCAN", "starting_structure": "a calculated one from the Alexandria database"}, "ground_state": {"method": "r²SCAN", "program": "dft", "energy_above_hull_meV_per_atom": 93, "magnetic_order": "none"}, "notes_on_the_results": {"notes": ["By Löwdin's projections, Sn's valence shell holds 0.80 s and 1.40 p electrons, of which the p orbital along the axis of Vzz holds 0.48 electrons, and the two across it 0.46 each on average. These counts move charge from anions to cations, so they compare only between sites with like neighbours, and to about 0.03 electron. In our tests an imbalance of under 0.2 electron followed the gradient poorly. In a few test crystals an s electron was worth about +3.6 mm/s of shift, and a p electron −0.4."]}, "run_times": {"this_property": ["r²SCAN single point with electric field gradients (30 atoms, 108 k-points): 14 s on 16 vCPUs (AMD EPYC).", "r²SCAN single point (30 atoms, 108 k-points): 21 s on 16 vCPUs (AMD EPYC).", "Together these used 9.3 vCPU-minutes."]}}